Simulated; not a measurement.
{"formula": "La4AgO7", "space_group": "C2/m", "property": "phonon spectrum", "method": {"name": "harmonic phonons by finite displacements in r²SCAN", "program": "Our DFT code for the forces and phonopy 4.13 for the interpolation, with our own scripts for the force constants and sums", "known_error": "In our tests of r²SCAN, 11 of 136 crystals with a measured structure had an imaginary mode, and in 7 crystals whose lowest mode was at 20i to 73i cm⁻¹, VASP's lay within 9 cm⁻¹ of it."}, "notes": ["The force constants are from frozen waves at 6 distinct wavevectors, on a superlattice that is at least 8 Å across.", "The electrons are smeared by 0.15 eV, which weakens any anomaly that comes from the Fermi surface.", "The zone's boundary is listed only where a wave doubles the cell.", "In a metal an imaginary mode can depend on the functional: in our test on a compound without moments, one of about 70i cm⁻¹ in r²SCAN was a real 75 in PBEsol.", "The k-points can move a metal's low modes far: in our tests a denser mesh raised one by half in one metal, and made a large imaginary one real in another.", "The dispersion's lines are in the reciprocal axes of the conventional cell, and run from Γ up to the wave that doubles the primitive cell. A point with * is interpolated, which is least sure for the lowest branches, and can make a real mode imaginary. On a superlattice under 10 Å across, a low mode with * can be off by half or more, as one was in our test of HfVGe.", "A negative frequency is an imaginary one.", "Wavevectors q are in the reciprocal axes of the conventional cell."], "caution": "Some of these results are doubtful; see the notes after them.", "values": {"has_imaginary_modes": true, "most_imaginary_frequency_cm-1": -75, "most_imaginary_at": "q = (1/2, 1/2, 1/2)", "highest_frequency_cm-1": 601, "optical_frequencies_at_gamma_cm-1": [86, 86, 89, 91, 108, 114, 121, 127, 163, 165, 173, 175, 201, 204, 215, 219, 229, 256, 303, 305, 313, 318, 320, 341, 380, 396, 411, 420, 446, 471, 509, 515, 601], "frequencies_at_zone_boundary_cm-1": {"q = (1/2, 1/2, 1/2)": [-75, 65, 83, 87, 92, 96, 111, 121, 126, 130, 142, 161, 162, 176, 183, 207, 212, 220, 229, 245, 256, 262, 282, 289, 297, 324, 328, 332, 358, 381, 411, 428, 484, 498, 524, 542], "q = (1/2, 1/2, 0)": [-63, 83, 86, 91, 96, 106, 107, 118, 124, 135, 148, 157, 158, 167, 174, 202, 211, 214, 231, 248, 258, 270, 279, 280, 300, 321, 337, 341, 351, 385, 408, 424, 489, 492, 530, 536], "q = (0, 0, 1/2)": [51, 55, 56, 61, 82, 90, 95, 101, 115, 117, 152, 154, 158, 161, 177, 182, 200, 204, 225, 258, 262, 299, 305, 323, 328, 344, 370, 371, 377, 398, 413, 441, 496, 514, 516, 601], "q = (1, 0, 0)": [58, 76, 77, 78, 81, 94, 100, 103, 113, 122, 130, 147, 150, 163, 170, 187, 188, 199, 237, 242, 277, 285, 309, 336, 339, 353, 361, 370, 388, 399, 426, 445, 464, 483, 548, 601], "q = (1, 0, 1/2)": [59, 64, 69, 73, 79, 94, 108, 112, 115, 118, 127, 132, 143, 160, 178, 186, 214, 221, 237, 239, 281, 284, 300, 335, 341, 344, 352, 365, 400, 400, 410, 418, 483, 487, 551, 601]}, "dispersion_cm-1": {"(ζ, 0, 0)": {"ζ = 0": [0, 0, 0, 86, 86, 89, 91, 108, 114, 121, 127, 163, 165, 173, 175, 201, 204, 215, 219, 229, 256, 303, 305, 313, 318, 320, 341, 380, 396, 411, 420, 446, 471, 509, 515, 601], "ζ = 1/2*": [38, 38, 66, 82, 86, 89, 89, 100, 112, 120, 128, 154, 160, 167, 182, 192, 196, 209, 228, 254, 278, 294, 299, 329, 329, 344, 353, 376, 395, 398, 411, 445, 477, 486, 537, 601], "ζ = 1": [58, 76, 77, 78, 81, 94, 100, 103, 113, 122, 130, 147, 150, 163, 170, 187, 188, 199, 237, 242, 277, 285, 309, 336, 339, 353, 361, 370, 388, 399, 426, 445, 464, 483, 548, 601]}, "(0, ζ, 0)": {"ζ = 0": [0, 0, 0, 86, 86, 89, 91, 108, 114, 121, 127, 163, 165, 173, 175, 201, 204, 215, 219, 229, 256, 303, 305, 313, 318, 320, 341, 380, 396, 411, 420, 446, 471, 509, 515, 601], "ζ = 1/2*": [-61, 66, 70, 93, 107, 109, 109, 120, 121, 122, 148, 157, 164, 165, 188, 190, 206, 224, 235, 239, 258, 269, 270, 277, 302, 323, 334, 344, 346, 384, 412, 421, 486, 496, 522, 545], "ζ = 1": [58, 76, 77, 78, 81, 94, 100, 103, 113, 122, 130, 147, 150, 163, 170, 187, 188, 199, 237, 242, 277, 285, 309, 336, 339, 353, 361, 370, 388, 399, 426, 445, 464, 483, 548, 601]}, "(0, 0, ζ)": {"ζ = 0": [0, 0, 0, 86, 86, 89, 91, 108, 114, 121, 127, 163, 165, 173, 175, 201, 204, 215, 219, 229, 256, 303, 305, 313, 318, 320, 341, 380, 396, 411, 420, 446, 471, 509, 515, 601], "ζ = 1/4*": [25, 27, 55, 73, 75, 93, 98, 100, 114, 120, 140, 157, 166, 171, 173, 182, 201, 223, 223, 246, 263, 300, 304, 310, 321, 340, 352, 378, 396, 397, 414, 442, 476, 512, 522, 601], "ζ = 1/2": [51, 55, 56, 61, 82, 90, 95, 101, 115, 117, 152, 154, 158, 161, 177, 182, 200, 204, 225, 258, 262, 299, 305, 323, 328, 344, 370, 371, 377, 398, 413, 441, 496, 514, 516, 601]}}, "density_of_states": {"bin_width_cm-1": 40, "percent_of_modes": [1, 7, 15, 11, 10, 9, 6, 8, 10, 5, 5, 4, 5, 3, 1, 0], "percent_imaginary": 1.1}, "mean_frequency_cm-1": null, "zero_point_energy_meV_per_atom": null, "vibrational_entropy_J_per_K_mol_atoms": null, "isochoric_heat_capacity_J_per_K_mol_atoms": null}, "structure": {"cell": {"a": 13.363, "b": 4.17, "c": 9.383, "beta": 133.6}, "sites": [["Ag", "2a", 0, 0, 0], ["La", "4i", 0.2498, 0, 0.8403], ["La", "4i", 0.4159, 0, 0.6118], ["O", "2b", 0, 0.5, 0], ["O", "4i", 0.09, 0, 0.8838], ["O", "4i", 0.2027, 0, 0.5522], ["O", "4i", 0.3647, 0, 0.3058]], "relaxed_in": "r²SCAN", "starting_structure": "a calculated one, made by putting other elements into a structure from the Materials Project or the Crystallography Open Database and relaxing it with the learned potential PET-OMat"}, "ground_state": {"method": "r²SCAN", "program": "our DFT code", "energy_above_hull_meV_per_atom": 12, "magnetic_order": "none"}, "notes_on_the_results": {"notes": ["The imaginary modes weren't calculated again with more k-points, although too few can make one where the bands are steep.", "There are imaginary modes at 2 of the 6 wavevectors that were calculated. The lowest calculated mode is 75i cm⁻¹ at q = (1/2, 1/2, 1/2). It has 93% of its kinetic energy on O. O moves furthest. So the crystal, as calculated, would distort at 0 K, unless zero-point motion prevents it. Heat can make such a structure stable, which harmonic phonons can't show.", "The sums over the modes don't count as values, since they need every mode to be real. With every imaginary mode, which is 1.1% of all, taken as a real one of the same size, the sums over the zone give a mean frequency of 249 cm⁻¹, a zero-point energy of 46.4 meV per atom, and at 298 K an entropy of 27.2 and a heat capacity of 21.6 J/(K·mol of atoms).", "It's calculated as a metal, without LO–TO splitting, so if the real crystal has a gap, the top of each band of modes may be too low.", "The remaining notes are on the crystal's structure and ground state.", "The ground state's Fermi level lies about 0.8 eV below a gap of about 1.5 eV, with 1 hole between them for every 12 atoms.", "By the formula's charges, there are holes on its Ag or its anions, which r²SCAN may spread too far. So the real crystal may have moments or a gap, as most other salts with such holes do in our calculations."]}, "run_times": {"this_property": ["Our DFT code, r²SCAN single point, 110 runs: from 15 s (12 atoms, 384 k-points) to 69 s (24 atoms, 192 k-points) on 16 vCPUs, summing to 78 min.", "phonopy, phonon spectrum and thermal properties from given force constants (12 atoms): 2 s on 4 vCPUs (AMD EPYC).", "phonopy, phonon density of states from given force constants (12 atoms): 2 s on 4 vCPUs (AMD EPYC).", "phonopy, phonon dispersion from given force constants (12 atoms): 1 s on 4 vCPUs (AMD EPYC).", "Together these used 21 vCPU-hours."]}}